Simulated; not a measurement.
{"step": "Ni(EtCp)2* → Ni(cyclo[C(CHCH3)CHCHCHCH])(EtCp)* + H*", "covered_by": "N(CH3)2*, 4 in the cell, or 2.6 a nm²", "abbreviations": {"EtCp": "ethylcyclopentadienyl, C7H9"}, "face": "NiSi(111)", "about": "Part of a network of reactions for the thermal atomic layer deposition of NiSi on itself. The slab was cut from the crystal at rev-vdW-DF2's lattice (a = 5.156, b = 3.364, c = 5.600 Å), and is 8.2 Å thick, with its lowest 57% of atoms held and Ni and Si outermost. In rev-vdW-DF2 it had the lowest surface energy, by only 1 to 3%, of 39 endings of 9 low-index faces that aren't polar, each in its smallest cell, at chemical potentials midway between those of the film's equilibria with its two neighbouring solids. In rev-vdW-DF2's tests of this slab with Cl, CO and an adatom, a finer k-mesh than the energies' moved an energy of adsorption by up to 0.01 eV (0.8%), a wider cell (where the site was the same) by 0.009 eV (0.7%), and more held layers by 0.03 eV (2.3%), where the percentages are of those energies' mean size.", "method": "Plane-wave PAW DFT in our DFT code. rev-vdW-DF2 made the structures and vibrations, from starts that learned potentials proposed, and r²SCAN+rVV10, optB88-vdW and RPBE are single points on those structures. optB88-vdW is close kin to rev-vdW-DF2, so their agreement shows little. RPBE has no dispersion, so it binds large fragments too weakly, to the slab and to each other. A star marks what is adsorbed. Energies are electronic, with no zero-point energy unless they say so. PET-MAD ran with D3 dispersion. The slab is Ni56Si64, with its lowest 68 atoms held, in a cell of 1.54 nm² by 30 Å, with a dipole correction. Its k-mesh is 2×2 shifted for structures and 3×3 shifted for energies, which are extrapolated from a Gaussian smearing of 0.2 eV. Each energy had a search for lower electronic states. rev-vdW-DF2's also tested for a magnet, and the other methods have spin only where it found one. In a bond or a structure the slab's atoms are marked (s) and the layer's (l), and z is from the slab's highest atom under the layer alone. Atoms count as bonded within 1.22 times the sum of their covalent radii plus 0.1 Å, and hollows of different stacking aren't told apart. Wavenumbers are with the slab held still, so by the reduced mass the stretch of a bond to one of its atoms is too low, by up to about half where that atom is much the lighter. The layer is held still too, so the stretch of a heavy atom's bond to one of its light atoms can be several times too low. The layer's copies are spectators, and whatever the equation names is added to them. Every structure has that same count, which stay whole on the slab but are arranged anew, and its energy is taken against the layer alone, as its own search arranged it, which needn't be the lowest way. What is added can squeeze the spectators into the rest of a small cell, which can cost more than on a wide face at this coverage. Only a metal atom that is added, bare or in a complex, may bond to spectators, and not if one of its ligands is their like. Any other bond to one counts as another species, and so as another step. Whether such a layer would form, or last at a process's temperature, isn't tested here. Each reactant and product is at its lowest found, in a cell of its own with the whole layer. But Ni(EtCp)2* was sought by landing the free molecule, so a lower form may lie behind a barrier. A path may pass through such a form, and the values still count from the given one.", "the_layer_alone_in_rev-vdW-DF2": {"copies_by_their_bonds": {"N to 1 Si": 4}}, "search": "The learned potential PET-MAD began 18 scans and 40 guesses with the bonds half made, tried tops in 64 further arrangements of the spectators, and refined the lowest. A further search put DFT's top on the clean face among the spectators. DFT tried only the lowest few paths, and a lower one may exist. Moves between sites, of the spectators too, are taken to be faster than the step.", "known_errors": ["Against 15 barriers of small molecules on Ru, Rh, Ir and NiAl, derived from measurements (three are those of functionals that match molecular beams, one of them RPBE), the mean absolute error was 0.41 eV (46% of the mean size) in rev-vdW-DF2, 0.50 (55%) in r²SCAN+rVV10, 0.35 (39%) in optB88-vdW and 0.16 (18%) in RPBE. On average rev-vdW-DF2 put the 7 from the gas 0.56 eV (77%) too low, the 5 splittings on the surface 0.29 eV (31%) too low and the 3 recombinations 0.28 eV (22%) too high. In rev-vdW-DF2, 29 differences between them of over 0.2 eV (0.87 on average) were 58% off, and 86% had the right sign. So rev-vdW-DF2 missed our pass mark (0.2 eV and 25%, with differences under 50% off and 85% right in sign). RPBE met it. Trends between faces are barely tested. No measured case had a halogen, a precursor or a large ligand, or was on Mo or a silicide.", "In all 26 whole reactions that were checked against tabulated enthalpies (of metal halides, carbonyls and RuO₄), all four methods put the way from the gaseous precursor to the film too far uphill, by a mean 1.6 to 1.9 eV a molecule (47% to 57% of the mean size). Their spread doesn't show this error, and how it's shared among the steps is unknown.", "That check is of clean faces. Among spectators only two values were checked, water's binding among O on Ru and CO's barrier to burning among O on Rh (with 0.44 of a layer, against the measured 0.5), and the mean absolute error was 0.18 eV (20% of the mean size) in rev-vdW-DF2, 0.33 (37%) in r²SCAN+rVV10, 0.18 (21%) in optB88-vdW and 0.27 (30%) in RPBE. These are too few for a pass.", "A lower arrangement may exist. A fragment that is no step's reactant has seldom had such a start.", "Of 161 random states and tops on covered faces, a search twice as long from another seed found one lower by over 0.1 eV for 29 (18%), by 1.12 eV at most, and only a higher one for 25. It found one for 1 of the 2 that had none.", "In 14 random cases with no spin in the narrower cells, VASP's r²SCAN+rVV10 gave the saddles' heights over their two ends within 0.008 eV of this program's on average (1.0% of their mean size), and 0.04 eV at worst."], "outcome": "The top is a saddle that was converged on DFT's forces, with a negative curvature along its mode. DFT relaxations from its two sides gave the structures before and after it. Those could stop at 0.05 eV/Å, so either may be a shelf and no true minimum.", "top_above_the_reactants_eV": {"covered": {"rev-vdW-DF2": 1.09, "r²SCAN+rVV10": 1.12, "optB88-vdW": 1.09, "RPBE": 1.02, "range": "0.10 eV, 9% of their mean size (0.03 eV without RPBE)"}, "clean": {"rev-vdW-DF2": 0.95, "r²SCAN+rVV10": 1.0, "optB88-vdW": 0.94, "RPBE": 0.81}}, "top_above_the_free_molecule_eV": {"covered": {"rev-vdW-DF2": -0.52, "r²SCAN+rVV10": -0.3, "optB88-vdW": -0.71, "RPBE": 1.72, "range": "2.43 eV, 299% of their mean size (0.41 eV without RPBE)", "signs": "differ, but only by RPBE's"}, "clean": {"rev-vdW-DF2": -1.2, "r²SCAN+rVV10": -1.03, "optB88-vdW": -1.27, "RPBE": 0.22}}, "rise_of_the_top_from_the_clean_face_eV": {"rev-vdW-DF2": 0.68, "r²SCAN+rVV10": 0.73, "optB88-vdW": 0.55, "RPBE": 1.5, "range": "0.95 eV, 110% of their mean size (0.18 eV without RPBE)", "signs": "agree"}, "rates": {"about": "By transition-state theory, at kT/h over the highest in free energy of the top and the two sides, with no tunnelling, diffusion or count of equivalent paths. Where two fragments meet, a constant is per site, and is to be multiplied by both coverages. The adsorbate's atoms vibrate harmonically on a rigid slab, with imaginary modes and those under 50 cm⁻¹ raised to that, which understates the entropy of what is loosely bound. They leave out the layer's own vibrations and the entropy of its arrangements. The products apart have no energy here, so no rise to them is counted.", "°C": [200, 300, 400], "forward": {"rev-vdW-DF2_zero_point_change_to_the_top_eV": -0.17, "rev-vdW-DF2_prefactor_over_the_top_at_300_°C_per_s": "1.6e+13", "log10_rate_constant_per_s": {"rev-vdW-DF2": [3.3, 5.1, 6.4], "r²SCAN+rVV10": [3.0, 4.9, 6.2], "optB88-vdW": [3.3, 5.1, 6.4], "RPBE": [4.0, 5.7, 6.9], "range": [1.0, 0.8, 0.7], "range_without_RPBE": [0.3, 0.2, 0.2]}}, "from_the_gas": {"about": "Of an ideal gas that is trapped at every collision, and then either leaves or takes this step, on 15 sites a nm². It assumes a free way to where the path begins, which may be a ready hole in the layer, so the real chance may be orders of magnitude lower.", "collisions_per_site_and_s_at_10_Pa": [5200.0, 4700.0, 4300.0], "log10_chance_per_collision_if_the_way_in_is_free": {"rev-vdW-DF2": [-1.0, -2.1, -2.8], "r²SCAN+rVV10": [-3.4, -4.0, -4.4], "optB88-vdW": [0.0, -0.5, -1.3], "RPBE": [-24.9, -21.8, -19.5], "range": [24.9, 21.3, 18.2], "range_without_RPBE": [3.4, 3.5, 3.1]}}}, "in_rev-vdW-DF2": {"apart": {"Ni(EtCp)2*": "C to 1 Si (×2)"}, "along_the_path": {"before": {"eV_against_the_top_on_the_structures_mesh": -0.67, "parting_C22–H23_Å": 1.11, "bonded": "C to 1 Si"}, "top": {"eV_against_the_top_on_the_structures_mesh": 0.0, "parting_C22–H23_Å": 1.57, "bonded": "H to 1 Si; C to 1 Si"}, "after": {"eV_against_the_top_on_the_structures_mesh": -0.4, "parting_C22–H23_Å": 2.7, "bonded": "H to 1 Si; C to 1 Si"}}, "at_the_top": {"bonds_to_the_slab_Å": {"H23–Si(s)": [1.64], "C32–Si(s)": [1.98]}, "own_bonds_Å": {"C2–C6": 1.53, "Ni1–C9": 2.12, "C6–C9": 1.5, "Ni1–C10": 2.17, "C9–C10": 1.43, "Ni1–C12": 2.11, "C10–C12": 1.43, "Ni1–C14": 2.1, "C12–C14": 1.44, "Ni1–C16": 2.08, "C9–C16": 1.45, "C14–C16": 1.42, "C18–C22": 1.5, "C22–C25": 1.39, "Ni1–C26": 2.05, "C25–C26": 1.44, "Ni1–C28": 1.93, "C26–C28": 1.44, "Ni1–C30": 2.05, "C28–C30": 1.43, "C25–C32": 1.51, "C30–C32": 1.51}, "bader_charge_e": -0.76, "bader_charges_e": {"Ni1": 0.56, "C2": 0.03, "C6": 0.07, "C9": -0.09, "C10": -0.1, "C12": -0.12, "C14": -0.11, "C16": -0.13, "C18": 0.04, "C22": -0.03, "C25": -0.01, "C26": -0.11, "C28": -0.11, "C30": -0.11, "C32": -0.53}, "work_function_eV": {"the_layer_alone": 3.89, "with_it": 3.66}, "wavenumbers_cm-1": "774i 19 30 45 60 75 82 94 103 125 152 159 180 186 221 223 251 272 284 305 346 373 413 426 449 499 575 582 600 617 618 657 753 761 766 773 777 807 823 829 845 853 861 885 889 932 940 968 977 1004 1018 1018 1028 1032 1037 1045 1056 1062 1069 1150 1184 1189 1218 1226 1247 1256 1297 1331 1336 1346 1352 1360 1362 1378 1399 1422 1423 1430 1445 1455 1462 1545 2905 2913 2939 2945 2962 2977 2985 3010 3015 3023 3096 3107 3119 3126 3132 3143 3151", "to_the_nearest_spectators_Å": ["H21–H(l) 2.11", "H33–H(l) 2.13", "H31–H(l) 2.30"], "structure_Å": "Ni1 0.00 0.00 4.55; C2 -0.51 -3.63 6.07; H3 0.31 -3.50 5.34; H4 -0.07 -3.62 7.08; H5 -0.96 -4.62 5.91; C6 -1.55 -2.52 5.91; H7 -2.35 -2.66 6.67; H8 -2.06 -2.62 4.93; C9 -1.01 -1.13 6.04; C10 0.25 -0.74 6.57; H11 1.04 -1.41 6.91; C12 0.34 0.68 6.52; H13 1.19 1.28 6.83; C14 -0.91 1.20 6.02; H15 -1.16 2.24 5.88; C16 -1.73 0.08 5.70; H17 -2.74 0.12 5.30; C18 1.23 3.86 3.33; H19 0.58 4.18 4.16; H20 1.56 4.76 2.80; H21 2.12 3.38 3.77; C22 0.48 2.93 2.41; H23 1.46 3.03 1.19; H24 -0.38 3.39 1.90; C25 0.42 1.55 2.58; C26 1.39 0.73 3.24; H27 2.35 1.10 3.61; C28 1.06 -0.66 3.08; H29 1.72 -1.51 3.24; C30 -0.30 -0.66 2.64; H31 -0.86 -1.58 2.43; C32 -0.62 0.65 1.96; H33 -1.65 1.00 2.12; Si(s) 2.05 2.61 -0.28; Si(s) -0.48 0.43 0.00; H(l) 4.15 2.94 3.44; H(l) -3.56 1.47 2.94; H(l) 0.01 -3.63 2.97"}}, "notes": ["In RPBE the reactant lies above the free molecule at this structure, so barriers and rates from that state mean little there."], "doubts": ["The barrier to getting through the layer from the gas has no estimate here, and may be what limits this step."], "run_times": ["a search for a fragment's layers with the learned potential PET-MAD (228 atoms): 10,190 s on 16 vCPUs (Intel Xeon).", "anneals by molecular dynamics, and relaxations with a learned potential, and not DFT (156 atoms): 132 s on one shared H100.", "relaxations with a learned potential, and not DFT (156 atoms): 4 s on one shared H100.", "rev-vdW-DF2 relaxation of a slab in our DFT code, 4 runs (156 atoms): 321 to 933 s each on 16 vCPUs (AMD EPYC, Intel Xeon).", "rev-vdW-DF2 single point on a slab in our DFT code, with a search for lower electronic states, 4 runs (156 to 189 atoms): 67 to 1,609 s each on 16 vCPUs (Intel Xeon).", "a search for a fragment's poses with the learned potential PET-MAD (153 atoms): 2,976 s on 16 vCPUs (AMD EPYC).", "a search for a step's saddles with the learned potential PET-MAD, 3 runs (153 to 189 atoms): 1,627 to 3,700 s each on 16 vCPUs (AMD EPYC, Intel Xeon).", "a search for a fragment's poses among spectators with the learned potential PET-MAD (189 atoms): 1,075 s on 16 vCPUs (Intel Xeon).", "rev-vdW-DF2 search for a saddle and its ends in our DFT code, with the learned potential PET-MAD choosing the steps, 3 runs (189 atoms): 2,475 to 5,848 s each on 16 vCPUs (Intel Xeon).", "r²SCAN+rVV10 single point on a slab in our DFT code, with a search for lower electronic states, 2 runs (156 to 189 atoms): 343 to 455 s each on 16 vCPUs (AMD EPYC, Intel Xeon).", "optB88-vdW single point on a slab in our DFT code, with a search for lower electronic states, 2 runs (156 to 189 atoms): 155 to 157 s each on 16 vCPUs (Intel Xeon).", "RPBE single point on a slab in our DFT code, with a search for lower electronic states, 2 runs (156 to 189 atoms): 107 to 367 s each on 16 vCPUs (Intel Xeon).", "rev-vdW-DF2 force constants of an adsorbate by finite differences in our DFT code, 6 runs (189 atoms): 1,141 to 2,611 s each on 16 vCPUs (AMD EPYC, Intel Xeon)."]}